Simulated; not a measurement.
{"subject": "A step of wet etching: the Si–N bond of Si(NHSiH₃)₂(OH)–NHSiH₃, attacked in water by acetic acid, with 3 further water molecules", "context": "The cluster is a free molecule that stands for one site of silicon nitride, with no lattice to hold it. The etchant is met in etchants and developers with acetic acid. Clusters and etchants are crossed systematically, so this needn't be a workable etch, and one step's rate isn't a film's etch rate.", "cluster_smiles": "O[Si:1](N[SiH3])(N[SiH3])[NH:2][SiH3]", "etchant_smiles": "[OH:3]C(C)=O", "numbered_atoms": "1 is the centre, 2 leaves it, and 3 or an atom like it attacks. Protons on N, O, S and halogens are free to move, so the names are of the starting forms.", "total_charge": 0, "method": {"search": "A learned potential (OrbMol-v2), with a correction for the solvent that we fitted to DFT, searched at random for the complexes, intermediates and saddles, with protons passing directly or by way of the other molecules. It kept only paths on which the named etchant breaks the named bond, though a water may bind the centre too, and which leave the cluster's other bonds whole. So an attack by another of the molecules, on another bond or on a capping group may be faster. Most of that search ran on a quicker network that we taught to copy the potential, which then refined the lowest. All structures are closed shells, so no path by way of radicals, or of the solid's own electrons and holes, was searched.", "structures_and_vibrations": "B3LYP-D4 in PySCF, in a C-PCM continuum of water with SMD's radii (but at least 2 Å for metals), then converged the lowest candidates, followed each saddle downhill to both its ends by relaxations in short steps, and gave the vibrations, by differences of its forces. Its basis is def2-SVP on H to F, and def2-TZVP on heavier atoms without the main groups' f functions, with diffuse functions on N, chalcogens and halogens. Every structure, vibration and energy here is from DFT or beyond. ", "energies": "Final energies are single points by PySCF, in the def2-TZVPD basis with density fitting, in SMD's continuum of water at 25 °C, with SMD18's radii for Br and I and at least 2 Å for each metal. Elements past Kr have def2's scalar-relativistic core potentials, and there is no other relativity, no spin–orbit coupling and no counterpoise correction. The second continuum is C-PCM, with 1.2 times the van der Waals radii (1.32 Å for H, and at least 2.4 Å for metals) and no surface tensions. The values in a vacuum are on the same structures. There most ions with two or more negative charges don't bind their last electrons, which only the basis holds in. CCSD(T) is a composite estimate of its basis limit in a vacuum, with ωB97M-V's solvation energy added: Hartree–Fock in quadruple zeta, MP2's correlation extrapolated from triple and quadruple zeta (both by PySCF), and Psi4's DLPNO-CCSD(T) less its local MP2 in triple zeta, with its normal cut-offs, but for a tight one on pairs and looser ones on triples. The bases are jun-cc-pV(n+d)Z for H, B to F and Al to Cl, cc-pwCVnZ for the d block, and aug-cc-pwCVnZ less its highest diffuse shell for the heavier p block, with core potentials from Cu on. The d block's outer cores and the heavier p block's d shells are correlated, and other cores are frozen. On 14 small reactions of ours, the local approximation was 0.014 eV (0.6% of their mean size) from canonical CCSD(T) on average, and at most 0.04 eV (3%), and bound every complex a little too weakly.", "charges_and_bond_orders": "Charges, Wiberg's bond orders (both in intrinsic atomic orbitals) and frontier levels are ωB97M-V's in SMD. Atoms are numbered by their lines in that point's own structure, and angles are in degrees.", "free_energies": "A free energy adds to each method's energy the zero-point and thermal terms of a rigid rotor and harmonic oscillator, with Grimme's free-rotor entropy for soft modes, at 1 mol/L. Each state is the lowest arrangement that was found for it, with no symmetry number or entropy of conformers, so values are for one bond. Changes of conformer and of hydrogen bonds, the moves of protons away from an intermediate's centre or within the reactants' and products' complexes, and a metal's uptake of water are all taken to be fast.", "barriers_and_rates": "The barrier is the largest rise in free energy along the path, from the separate reactants, their complex, or any intermediate that is reached before that rise's top. B3LYP-D4, with estimated thermal terms, judges which minima off the path are so reached. But where such a minimum seemed deep enough to raise the barrier, and its way in lay within about 30 kJ/mol of that top, ωB97M-V at 25 °C settles it for all methods. Every method's barrier is along the path that is lowest by ωB97M-V, which needn't be its own lowest. Rates are Eyring's, with no tunnelling or recrossing. The continuum is that of pure water at 25 °C at every temperature, which is a rough stand-in for a hot or concentrated bath, and its own entropy is counted in the energy. Bringing molecules together costs a gas's entropy here, so a barrier from the separate reactants probably grows too fast with temperature, by roughly 15 kJ/mol in 100 K, and these rates give no reliable activation energy."}, "known_errors": "These calculations missed their check against measurements, in every method. On 31 measured rates of molecules in water, ωB97M-V's barriers are 13 kJ/mol (17%) off on average, which is over a hundredfold in rate. It orders 49 of 53 clearly different pairs of molecules' rates rightly, but its differences are about as far off as the measured ones are large. Against 19 etch rates of Si, Ge and their compounds, each taken as one site's barrier, it's 27 kJ/mol (30%) off, and orders only 16 of 21 clear pairs rightly, so it doesn't predict selectivities. Its 22 activation energies are 30 kJ/mol (51%) too low on average. No molecule tested an oxidation, fluoride's attack on Si, or any bond of Si or Ge but Si–O, and nothing tested HfO₂, ZrO₂, a low-k film or any III–V compound but AlN. For Si–N bonds, ωB97M-V's barriers are 38 kJ/mol (40%) too low on average against six etch rates of silicon nitride, and they wrongly make it faster than silica in dilute HF. In our own tests, three new searches in place of the one, with an earlier and less thorough way of following them up, moved 102 barriers by 4 kJ/mol (6%) on average, 13 of them by over 10, and by at most 26. Converging and vibrating the structures again in a triple-zeta basis on every atom moved 21 smaller cases' barriers by 1.2 kJ/mol (1.4%) on average, and by at most 4. The forces leave out the grid's response. Adding it, on a finer grid, moved 34 structures' free energies by 0.3 kJ/mol on average (0.4% of a typical barrier), and by at most 3.", "separate_reactants": {"about": "The zero of every level is the cluster alone at 1 mol/L, and the etchant together with its waters at 1 mol/L, each in the continuum.", "cluster": {"centre": "Si2", "centre's_charge": 1.81, "centre's_neighbours": [{"atoms": "Si2–N7", "group": "NH(Si), which leaves", "length_ang": 1.717, "bond_order": 0.75, "charge": -1.2, "hydrogen_bonds_accepted": 0}, {"atoms": "Si2–O1", "group": "OH", "length_ang": 1.654, "bond_order": 0.74, "charge": -0.91, "hydrogen_bonds_accepted": 0, "angle_from_the_leaving_atom": 113}, {"atoms": "Si2–N3", "group": "NH(Si)", "length_ang": 1.715, "bond_order": 0.76, "charge": -1.2, "hydrogen_bonds_accepted": 0, "angle_from_the_leaving_atom": 108}, {"atoms": "Si2–N5", "group": "NH(Si)", "length_ang": 1.712, "bond_order": 0.77, "charge": -1.2, "hydrogen_bonds_accepted": 0, "angle_from_the_leaving_atom": 109}], "highest_filled_eV": -9.811, "lowest_empty_eV": 0.802}, "etchant_with_its_waters": {"molecules": "C₂H₄O₂ + 3 H₂O", "highest_filled_eV": -10.681}}, "mechanism": "associative: the centre takes a new group, and the bond breaks afterwards", "lowest_path_found": [{"point": "the reactants' complex", "molecules": "Si₄H₁₃N₃O + C₂H₄O₂ + 3 H₂O", "free_energy_at_25_C_kJ_per_mol": {"ωB97M-V": 22.6, "PBE0-D3(BJ)": 17.1, "r²SCAN-D4": 16.4, "LC-ωPBE-D3(BJ)": 21.7, "ωB97M-V in C-PCM": 25.1}, "energy_without_thermal_terms_by_ωB97M-V_kJ_per_mol": -40.2, "centre": "Si2", "centre's_charge": 1.79, "centre's_neighbours": [{"atoms": "Si2–N7", "group": "NH(Si), which leaves", "length_ang": 1.729, "bond_order": 0.75, "charge": -1.18, "hydrogen_bonds_accepted": 1}, {"atoms": "Si2–O1", "group": "OH", "length_ang": 1.653, "bond_order": 0.72, "charge": -0.88, "hydrogen_bonds_accepted": 1, "angle_from_the_leaving_atom": 109}, {"atoms": "Si2–N3", "group": "NH(Si)", "length_ang": 1.71, "bond_order": 0.78, "charge": -1.19, "hydrogen_bonds_accepted": 0, "angle_from_the_leaving_atom": 115}, {"atoms": "Si2–N5", "group": "NH(Si)", "length_ang": 1.711, "bond_order": 0.78, "charge": -1.19, "hydrogen_bonds_accepted": 0, "angle_from_the_leaving_atom": 106}]}, {"point": "saddle 1", "what": "Between the two ends of its descents, Si2–O12 forms.", "unstable_mode_per_cm": "65i", "that_mode_mostly_changes": ["Si2–O12"], "free_energy_at_25_C_kJ_per_mol": {"ωB97M-V": 54.6, "PBE0-D3(BJ)": 56.3, "r²SCAN-D4": 49.8, "LC-ωPBE-D3(BJ)": 56.8, "ωB97M-V in C-PCM": 65.4}, "energy_without_thermal_terms_by_ωB97M-V_kJ_per_mol": -16.0, "centre": "Si2", "centre's_charge": 1.78, "centre's_neighbours": [{"atoms": "Si2–N7", "group": "NH₂(Si), which leaves", "length_ang": 1.867, "bond_order": 0.54, "charge": -0.94, "hydrogen_bonds_accepted": 0}, {"atoms": "Si2–O1", "group": "OH", "length_ang": 1.631, "bond_order": 0.78, "charge": -0.9, "hydrogen_bonds_accepted": 1, "angle_from_the_leaving_atom": 97}, {"atoms": "Si2–N3", "group": "NH(Si)", "length_ang": 1.7, "bond_order": 0.8, "charge": -1.19, "hydrogen_bonds_accepted": 0, "angle_from_the_leaving_atom": 102}, {"atoms": "Si2–N5", "group": "NH(Si)", "length_ang": 1.702, "bond_order": 0.82, "charge": -1.18, "hydrogen_bonds_accepted": 0, "angle_from_the_leaving_atom": 101}, {"atoms": "Si2–O12", "group": "O(C)", "length_ang": 2.677, "bond_order": 0.09, "charge": -0.64, "hydrogen_bonds_accepted": 0, "angle_from_the_leaving_atom": 177}], "other_imaginary_modes_counted_as_real_per_cm": ["22i"]}, {"point": "intermediate 1", "what": "an adduct", "molecules": "Si₄C₂H₁₇N₃O₃ + 3 H₂O", "free_energy_at_25_C_kJ_per_mol": {"ωB97M-V": 20.1, "PBE0-D3(BJ)": 24.7, "r²SCAN-D4": 19.7, "LC-ωPBE-D3(BJ)": 21.7, "ωB97M-V in C-PCM": 29.3}, "energy_without_thermal_terms_by_ωB97M-V_kJ_per_mol": -59.2, "note": "It's the same molecule as intermediate 2, but for its conformer and any protons away from the centre, with a like group named as the one that leaves. So no saddle need be crossed between them.", "centre": "Si2", "centre's_charge": 1.73, "centre's_neighbours": [{"atoms": "Si2–N7", "group": "NH₂(Si), which leaves", "length_ang": 1.985, "bond_order": 0.44, "charge": -0.94, "hydrogen_bonds_accepted": 0}, {"atoms": "Si2–O1", "group": "OH", "length_ang": 1.678, "bond_order": 0.68, "charge": -0.88, "hydrogen_bonds_accepted": 1, "angle_from_the_leaving_atom": 87}, {"atoms": "Si2–N3", "group": "NH(Si)", "length_ang": 1.729, "bond_order": 0.77, "charge": -1.18, "hydrogen_bonds_accepted": 0, "angle_from_the_leaving_atom": 92}, {"atoms": "Si2–N5", "group": "NH(Si)", "length_ang": 1.729, "bond_order": 0.77, "charge": -1.18, "hydrogen_bonds_accepted": 0, "angle_from_the_leaving_atom": 92}, {"atoms": "Si2–O12", "group": "O(C)", "length_ang": 1.871, "bond_order": 0.43, "charge": -0.63, "hydrogen_bonds_accepted": 0, "angle_from_the_leaving_atom": 179}]}, {"point": "saddle 2", "what": "Between the two ends of its descents, Si2–N7 breaks.", "unstable_mode_per_cm": "118i", "that_mode_mostly_changes": ["Si2–N7"], "free_energy_at_25_C_kJ_per_mol": {"ωB97M-V": 33.9, "PBE0-D3(BJ)": 41.8, "r²SCAN-D4": 36.5, "LC-ωPBE-D3(BJ)": 39.5, "ωB97M-V in C-PCM": 37.3}, "energy_without_thermal_terms_by_ωB97M-V_kJ_per_mol": -32.8, "centre": "Si2", "centre's_charge": 1.78, "centre's_neighbours": [{"atoms": "Si2–N7", "group": "NH₂(Si), which leaves", "length_ang": 2.454, "bond_order": 0.2, "charge": -0.98, "hydrogen_bonds_accepted": 0}, {"atoms": "Si2–O1", "group": "OH", "length_ang": 1.638, "bond_order": 0.78, "charge": -0.92, "hydrogen_bonds_accepted": 0, "angle_from_the_leaving_atom": 84}, {"atoms": "Si2–N3", "group": "NH(Si)", "length_ang": 1.717, "bond_order": 0.74, "charge": -1.19, "hydrogen_bonds_accepted": 0, "angle_from_the_leaving_atom": 84}, {"atoms": "Si2–N5", "group": "NH(Si)", "length_ang": 1.716, "bond_order": 0.8, "charge": -1.17, "hydrogen_bonds_accepted": 0, "angle_from_the_leaving_atom": 83}, {"atoms": "Si2–O12", "group": "O(C)", "length_ang": 1.763, "bond_order": 0.51, "charge": -0.65, "hydrogen_bonds_accepted": 0, "angle_from_the_leaving_atom": 173}]}, {"point": "the products' complex", "molecules": "Si₃C₂H₁₂N₂O₃ + SiH₅N + 3 H₂O", "free_energy_at_25_C_kJ_per_mol": {"ωB97M-V": 3.9, "PBE0-D3(BJ)": 4.5, "r²SCAN-D4": -0.9, "LC-ωPBE-D3(BJ)": 8.5, "ωB97M-V in C-PCM": 10.3}, "energy_without_thermal_terms_by_ωB97M-V_kJ_per_mol": -55.0, "centre": "Si2", "centre's_charge": 1.83, "centre's_neighbours": [{"atoms": "Si2–N7", "group": "NH₂(Si), which leaves", "length_ang": 3.781, "bond_order": 0, "charge": -0.99, "hydrogen_bonds_accepted": 1}, {"atoms": "Si2–O1", "group": "OH", "length_ang": 1.628, "bond_order": 0.78, "charge": -0.91, "hydrogen_bonds_accepted": 1}, {"atoms": "Si2–N3", "group": "NH(Si)", "length_ang": 1.697, "bond_order": 0.81, "charge": -1.19, "hydrogen_bonds_accepted": 0}, {"atoms": "Si2–N5", "group": "NH(Si)", "length_ang": 1.699, "bond_order": 0.81, "charge": -1.19, "hydrogen_bonds_accepted": 0}, {"atoms": "Si2–O12", "group": "O(C)", "length_ang": 1.707, "bond_order": 0.59, "charge": -0.67, "hydrogen_bonds_accepted": 0}]}], "barrier": {"at_25_C_kJ_per_mol": {"ωB97M-V": 54.6, "PBE0-D3(BJ)": 56.3, "r²SCAN-D4": 49.8, "LC-ωPBE-D3(BJ)": 56.8, "ωB97M-V in C-PCM": 65.4}, "range_over_the_methods_kJ_per_mol": 15.6, "that_range_as_percent_of_ωB97M-V's_barrier": 29, "by_ωB97M-V_it_runs": "from the separate reactants to saddle 1", "its_parts_by_ωB97M-V_kJ_per_mol": {"energy_in_a_vacuum": 17.3, "the_continuum": -33.2, "zero_point_energy": 12.5, "thermal_enthalpy": -2.3, "minus_T_times_entropy": 60.4}, "the_same_rise_by_the_structures'_B3LYP-D4_kJ_per_mol": 54.4}, "rates": [{"celsius": 25, "barrier_by_ωB97M-V_kJ_per_mol": 54.6, "log10_of_the_rate_per_second_with_1_mol_per_L_of_etchant": {"ωB97M-V": 3.2, "PBE0-D3(BJ)": 2.9, "r²SCAN-D4": 4.1, "LC-ωPBE-D3(BJ)": 2.8, "ωB97M-V in C-PCM": 1.3}, "log10_of_the_dilute_rate_constant_from_the_separate_reactants_by_ωB97M-V_L_per_mol_s": 3.2}, {"celsius": 80, "barrier_by_ωB97M-V_kJ_per_mol": 66.0, "log10_of_the_rate_per_second_with_1_mol_per_L_of_etchant": {"ωB97M-V": 3.1, "PBE0-D3(BJ)": 2.9, "r²SCAN-D4": 3.8, "LC-ωPBE-D3(BJ)": 2.8, "ωB97M-V in C-PCM": 1.5}}], "another_path": {"mechanism": "associative: the centre takes a new group, and the bond breaks afterwards", "points": ["the reactants' complex", {"point": "saddle 3", "what": "Between the two ends of its descents, Si2–O12 forms and H16 moves from O9 to O1.", "unstable_mode_per_cm": "46i", "that_mode_mostly_changes": ["Si2–O12"], "free_energy_at_25_C_kJ_per_mol": {"ωB97M-V": 60.9, "PBE0-D3(BJ)": 61.3, "r²SCAN-D4": 55.5, "LC-ωPBE-D3(BJ)": 60.4, "ωB97M-V in C-PCM": 75.1}, "energy_without_thermal_terms_by_ωB97M-V_kJ_per_mol": -1.2, "centre": "Si2", "centre's_charge": 1.78, "centre's_neighbours": [{"atoms": "Si2–N7", "group": "NH(Si), which leaves", "length_ang": 1.698, "bond_order": 0.81, "charge": -1.19, "hydrogen_bonds_accepted": 0}, {"atoms": "Si2–O1", "group": "OH", "length_ang": 1.629, "bond_order": 0.78, "charge": -0.9, "hydrogen_bonds_accepted": 2, "angle_from_the_leaving_atom": 115}, {"atoms": "Si2–N3", "group": "NH₂(Si)", "length_ang": 1.863, "bond_order": 0.54, "charge": -0.95, "hydrogen_bonds_accepted": 0, "angle_from_the_leaving_atom": 103}, {"atoms": "Si2–N5", "group": "NH(Si)", "length_ang": 1.701, "bond_order": 0.82, "charge": -1.18, "hydrogen_bonds_accepted": 0, "angle_from_the_leaving_atom": 116}, {"atoms": "Si2–O12", "group": "O(C)", "length_ang": 2.786, "bond_order": 0.07, "charge": -0.66, "hydrogen_bonds_accepted": 0, "angle_from_the_leaving_atom": 79}], "other_changing_bonds": [{"atoms": "O1–H16", "length_ang": 1.066, "bond_order": 0.57}, {"atoms": "O9–H16", "length_ang": 1.416, "bond_order": 0.25}], "other_imaginary_modes_counted_as_real_per_cm": ["23i"]}, {"point": "intermediate 2", "what": "an adduct", "molecules": "Si₄C₂H₁₇N₃O₃ + 3 H₂O", "free_energy_at_25_C_kJ_per_mol": {"ωB97M-V": 19.4, "PBE0-D3(BJ)": 24.0, "r²SCAN-D4": 20.1, "LC-ωPBE-D3(BJ)": 19.3, "ωB97M-V in C-PCM": 26.4}, "energy_without_thermal_terms_by_ωB97M-V_kJ_per_mol": -51.5, "note": "It's the same molecule as intermediate 1, but for its conformer and any protons away from the centre, with a like group named as the one that leaves. So no saddle need be crossed between them.", "centre": "Si2", "centre's_charge": 1.74, "centre's_neighbours": [{"atoms": "Si2–N7", "group": "NH(Si), which leaves", "length_ang": 1.73, "bond_order": 0.77, "charge": -1.17, "hydrogen_bonds_accepted": 0}, {"atoms": "Si2–O1", "group": "OH", "length_ang": 1.678, "bond_order": 0.68, "charge": -0.88, "hydrogen_bonds_accepted": 1, "angle_from_the_leaving_atom": 119}, {"atoms": "Si2–N3", "group": "NH₂(Si)", "length_ang": 1.98, "bond_order": 0.44, "charge": -0.94, "hydrogen_bonds_accepted": 0, "angle_from_the_leaving_atom": 92}, {"atoms": "Si2–N5", "group": "NH(Si)", "length_ang": 1.728, "bond_order": 0.77, "charge": -1.18, "hydrogen_bonds_accepted": 0, "angle_from_the_leaving_atom": 122}, {"atoms": "Si2–O12", "group": "O(C)", "length_ang": 1.875, "bond_order": 0.43, "charge": -0.62, "hydrogen_bonds_accepted": 0, "angle_from_the_leaving_atom": 88}]}, "intermediate 1", "saddle 2", "the products' complex"], "barrier_at_25_C_kJ_per_mol": {"ωB97M-V": 60.9, "PBE0-D3(BJ)": 61.3, "r²SCAN-D4": 55.5, "LC-ωPBE-D3(BJ)": 60.4, "ωB97M-V in C-PCM": 75.1}}, "net_reaction": {"about": "That bond's reaction with the neutral reagent, between separate molecules in the continuum with no explicit water, each at 1 mol/L but for water, which is pure. Against eight measured equilibria, ωB97M-V's net reactions are 28 kJ/mol (109%) too favourable for the four in which HF replaces a borate's OH, and 6 (47%) off on average for the rest.", "smiles": "CC(=O)O + O[Si](N[SiH3])(N[SiH3])N[SiH3] >> CC(=O)O[Si](O)(N[SiH3])N[SiH3] + N[SiH3]", "free_energy_at_25_C_kJ_per_mol": {"ωB97M-V": -15.2, "PBE0-D3(BJ)": -9.4, "r²SCAN-D4": -16.9, "LC-ωPBE-D3(BJ)": -8.5, "CCSD(T)": -15.6, "ωB97M-V in C-PCM": -19.3}, "energy_without_thermal_terms_by_ωB97M-V_kJ_per_mol": -13.8}, "starts_in_the_search": 9729, "series": ["Si(OH)–NHSiH₃, with NHSiH₃ or OSiH₃ on the centre, in which what changes is the number of OSiH₃ groups on the centre", "Si(OH)–NHSiH₃, with OH or NHSiH₃ on the centre, in which what changes is the number of NHSiH₃ groups on the centre", "Si(NHSiH₃)₂(OH)–NHSiH₃ with each etchant"], "structures_ang": {"the separate cluster": ["O -1.642 1.956 1.097", "Si -0.668 0.777 0.466", "N 0.678 0.468 1.483", "Si 1.317 -1.089 1.892", "N -0.124 1.355 -1.051", "Si 1.510 1.366 -1.620", "N -1.495 -0.709 0.227", "Si -1.572 -1.609 -1.249", "H -2.091 1.777 1.937", "H 1.152 1.270 1.901", "H 2.598 -0.873 2.610", "H 1.571 -1.911 0.683", "H 0.411 -1.870 2.775", "H -0.816 1.770 -1.677", "H 2.138 0.027 -1.495", "H 1.485 1.760 -3.050", "H 2.373 2.328 -0.883", "H -2.014 -1.101 1.014", "H -2.256 -2.893 -0.956", "H -2.333 -0.905 -2.315", "H -0.219 -1.894 -1.790"], "the reactants' complex": ["O -1.225 -0.505 0.060", "Si 0.294 -1.005 0.479", "N 0.131 -2.706 0.565", "Si -1.197 -3.672 0.011", "N 1.495 -0.591 -0.667", "Si 2.115 -1.601 -1.929", "N 0.768 -0.235 1.953", "Si 2.419 -0.095 2.500", "O 0.625 2.653 -1.270", "C -0.190 2.074 -2.124", "C 0.253 2.160 -3.554", "O -1.215 1.483 -1.774", "O -2.641 2.692 1.782", "O 0.030 2.515 1.224", "O -3.233 0.011 1.856", "H -1.278 0.278 -0.542", "H 0.879 -3.215 1.036", "H -1.531 -3.371 -1.403", "H -0.792 -5.095 0.125", "H -2.432 -3.468 0.813", "H 1.797 0.383 -0.699", "H 2.929 -2.724 -1.397", "H 2.972 -0.758 -2.797", "H 1.030 -2.195 -2.752", "H 0.087 -0.312 2.713", "H 3.137 0.930 1.704", "H 3.170 -1.372 2.383", "H 2.387 0.318 3.923", "H 0.320 2.562 -0.290", "H 0.670 3.152 -3.778", "H -0.577 1.923 -4.230", "H 1.056 1.418 -3.700", "H -3.153 3.064 1.047", "H -2.919 1.743 1.833", "H -0.942 2.597 1.406", "H 0.273 1.614 1.535", "H -2.512 -0.269 1.243", "H -3.002 -0.381 2.712"], "saddle 1": ["O 0.972 0.662 0.569", "Si 0.281 -0.815 0.547", "N -0.360 -1.337 2.033", "Si -1.014 -0.422 3.350", "N -0.515 -1.327 -0.868", "Si -2.190 -1.360 -1.318", "N 1.866 -1.795 0.426", "Si 3.254 -1.244 1.473", "O -0.747 2.479 -0.024", "C -1.852 1.899 0.268", "C -3.128 2.677 0.033", "O -1.903 0.725 0.709", "O 2.386 1.202 -1.851", "O 2.760 -1.467 -2.226", "O -0.030 2.294 -2.702", "H 0.345 1.440 0.363", "H -0.400 -2.351 2.152", "H -0.596 -1.084 4.615", "H -0.469 0.952 3.328", "H -2.497 -0.364 3.367", "H 0.113 -1.588 -1.632", "H -2.691 -0.094 -1.910", "H -2.313 -2.403 -2.372", "H -3.045 -1.746 -0.174", "H 2.195 -1.779 -0.576", "H 4.156 -2.406 1.604", "H 3.901 -0.132 0.756", "H 2.703 -0.837 2.778", "H 1.660 -2.786 0.617", "H -3.251 2.832 -1.052", "H -3.056 3.672 0.498", "H -4.005 2.142 0.421", "H 1.586 1.577 -2.288", "H 2.077 1.062 -0.932", "H 2.619 -0.485 -2.233", "H 2.152 -1.819 -2.894", "H -0.347 2.405 -1.775", "H -0.617 1.621 -3.080"], "intermediate 1": ["O 1.070 0.759 0.442", "Si 0.028 -0.556 0.488", "N -0.503 -1.166 2.017", "Si -1.918 -0.733 2.911", "N -0.487 -1.253 -1.008", "Si -1.944 -0.961 -1.890", "N 1.655 -1.691 0.532", "Si 3.019 -1.138 1.576", "O -0.816 2.621 0.250", "C -1.730 1.786 0.364", "C -3.177 2.184 0.397", "O -1.511 0.508 0.467", "O 2.456 1.067 -1.880", "O 0.302 2.837 -2.470", "O 2.824 -1.655 -2.136", "H 0.584 1.618 0.416", "H 0.034 -1.916 2.446", "H -3.195 -1.070 2.231", "H -1.864 -1.518 4.174", "H -1.966 0.705 3.275", "H 0.115 -1.957 -1.431", "H -3.177 -1.312 -1.140", "H -2.088 0.443 -2.350", "H -1.885 -1.829 -3.096", "H 2.028 -1.761 -0.440", "H 2.475 -0.552 2.815", "H 3.831 -2.334 1.896", "H 3.818 -0.173 0.801", "H 1.387 -2.653 0.771", "H -3.292 3.265 0.253", "H -3.606 1.887 1.367", "H -3.725 1.635 -0.383", "H 2.048 0.965 -0.983", "H 3.288 1.542 -1.734", "H -0.112 2.824 -1.588", "H 1.079 2.247 -2.368", "H 2.727 -0.673 -2.172", "H 2.226 -1.991 -2.820"], "saddle 2": ["O -0.674 1.680 0.694", "Si -0.727 0.328 -0.230", "N 0.400 -0.904 0.168", "Si 1.229 -1.957 -0.913", "N -2.132 -0.058 -1.137", "Si -2.385 0.228 -2.827", "N -2.023 -0.603 1.633", "Si -1.938 -2.359 1.726", "O 1.985 1.853 -1.042", "C 1.146 1.620 -1.911", "C 1.321 2.034 -3.345", "O 0.019 0.987 -1.685", "O -0.369 1.287 3.373", "O 3.223 0.973 1.261", "O 1.671 -0.434 2.977", "H -0.603 1.594 1.676", "H 0.720 -0.930 1.138", "H 2.440 -1.354 -1.536", "H 0.317 -2.347 -2.018", "H 1.660 -3.168 -0.171", "H -2.913 -0.508 -0.669", "H -2.359 1.666 -3.199", "H -1.427 -0.488 -3.706", "H -3.747 -0.290 -3.125", "H -2.973 -0.237 1.530", "H -3.043 -2.908 2.557", "H -0.650 -2.736 2.344", "H -2.061 -2.929 0.366", "H -1.640 -0.147 2.468", "H 1.282 1.139 -3.984", "H 0.481 2.681 -3.642", "H 2.272 2.559 -3.490", "H 0.428 0.695 3.351", "H -0.110 2.065 3.888", "H 2.692 1.218 0.470", "H 3.979 0.480 0.910", "H 2.308 0.050 2.390", "H 2.198 -0.782 3.711"], "the products' complex": ["O -1.083 0.776 -0.221", "Si -0.586 -0.288 -1.349", "N -1.752 -0.269 -2.582", "Si -3.174 0.723 -2.685", "N 0.977 -0.050 -1.972", "Si 1.410 0.798 -3.423", "N 0.639 2.337 1.081", "Si 2.274 2.391 0.461", "O 1.047 -1.475 0.794", "C 0.122 -2.186 0.416", "C -0.270 -3.483 1.049", "O -0.643 -1.826 -0.611", "O -2.118 -0.189 2.180", "O 0.068 0.779 3.671", "O 2.036 -1.211 3.345", "H -0.396 1.389 0.235", "H -1.631 -0.941 -3.341", "H -3.835 0.409 -3.974", "H -4.124 0.459 -1.575", "H -2.831 2.167 -2.649", "H 1.752 -0.400 -1.407", "H 1.124 0.005 -4.647", "H 2.864 1.079 -3.367", "H 0.657 2.072 -3.530", "H 0.170 3.247 1.108", "H 3.171 3.280 1.248", "H 2.224 2.896 -0.931", "H 2.823 1.018 0.495", "H 0.542 1.909 2.014", "H -1.248 -3.343 1.539", "H 0.475 -3.794 1.790", "H -0.398 -4.254 0.276", "H -2.118 -1.157 2.135", "H -1.828 0.105 1.288", "H 0.759 0.082 3.621", "H -0.704 0.398 3.196", "H 1.731 -1.450 2.441", "H 1.876 -2.003 3.881"], "saddle 3": ["O -0.445 -0.750 -0.405", "Si 0.672 0.034 0.485", "N 1.438 -1.434 1.338", "Si 1.962 -2.863 0.333", "N 0.140 0.945 1.820", "Si -0.050 2.656 2.038", "N 1.959 0.687 -0.409", "Si 2.029 1.255 -2.045", "O -2.202 0.709 -1.374", "C -1.722 1.896 -1.304", "C -2.599 3.022 -1.811", "O -0.585 2.140 -0.837", "O -0.113 -2.227 -2.767", "O -0.540 -2.380 3.088", "O -2.110 -2.591 0.861", "H -1.215 -0.151 -0.832", "H 2.240 -1.097 1.891", "H 2.886 -3.640 1.184", "H 0.737 -3.618 0.022", "H 2.633 -2.343 -0.870", "H -0.193 0.391 2.613", "H 0.183 2.929 3.482", "H -1.408 3.165 1.722", "H 0.956 3.396 1.247", "H 2.824 0.820 0.121", "H 0.965 0.617 -2.849", "H 3.350 0.858 -2.602", "H 1.936 2.731 -2.175", "H -0.195 -1.717 -1.933", "H -3.523 3.059 -1.212", "H -2.895 2.822 -2.853", "H -2.086 3.990 -1.751", "H -2.981 -2.169 0.919", "H 0.304 -1.604 -3.381", "H -1.206 -2.535 2.371", "H 0.757 -1.791 2.064", "H -0.349 -3.257 3.455", "H -1.553 -1.955 0.357"], "intermediate 2": ["O -0.409 -1.269 -0.213", "Si 0.792 -0.159 0.161", "N 1.783 -1.678 0.955", "Si 1.749 -3.235 0.045", "N 0.715 0.663 1.679", "Si -0.018 2.184 2.043", "N 2.054 0.141 -0.984", "Si 2.143 1.377 -2.189", "O -1.926 0.400 -1.602", "C -1.243 1.386 -1.274", "C -1.632 2.789 -1.642", "O -0.146 1.282 -0.586", "O -4.193 0.627 -3.184", "O 0.478 -2.377 3.464", "O -1.796 -2.278 1.934", "H -1.110 -0.885 -0.793", "H 2.750 -1.388 1.145", "H 2.944 -4.004 0.464", "H 0.522 -3.956 0.428", "H 1.813 -2.958 -1.401", "H 1.150 0.213 2.482", "H 0.169 2.397 3.504", "H -1.478 2.220 1.768", "H 0.599 3.338 1.340", "H 2.898 -0.425 -0.923", "H 1.047 1.300 -3.189", "H 3.429 1.168 -2.908", "H 2.152 2.757 -1.641", "H -3.388 0.546 -2.624", "H -1.835 3.351 -0.717", "H -2.519 2.800 -2.285", "H -0.788 3.283 -2.145", "H -2.434 -1.598 2.199", "H -4.400 -0.281 -3.449", "H 0.493 -1.631 4.082", "H 1.380 -1.873 1.897", "H -0.405 -2.324 3.021", "H -1.343 -1.906 1.138"]}, "run_times": ["search by a learned potential (OrbMol-v2) plus a model of solvation (38 atoms): 881 s on 32 vCPUs (AMD EPYC).", "convergence of saddles, with the descents to their ends, by B3LYP-D4 in C-PCM water, in PySCF, 3 runs (38 atoms): 1,270 to 1,463 s each on 16 vCPUs (AMD EPYC).", "relaxation of the lowest candidates by B3LYP-D4 in C-PCM water, in PySCF, 4 runs (38 atoms): 761 to 952 s each on 16 vCPUs (AMD EPYC, Intel Xeon).", "vibrations by B3LYP-D4 in C-PCM water, in PySCF, 14 runs (38 atoms): 682 to 1,066 s each on 32 vCPUs (AMD EPYC, Intel Xeon).", "search by a learned potential (OrbMol-v2) plus a model of solvation, 3 runs (17 to 22 atoms): 337 to 685 s each on 16 vCPUs (AMD EPYC).", "relaxation of the lowest candidates by B3LYP-D4 in C-PCM water, in PySCF, 2 runs (21 to 22 atoms): 249 to 268 s each on 8 vCPUs (AMD EPYC).", "vibrations by B3LYP-D4 in C-PCM water, in PySCF, 3 runs (17 to 22 atoms): 131 to 590 s each on 16 vCPUs (AMD EPYC).", "relaxation of the lowest candidates by B3LYP-D4 in C-PCM water, in PySCF, 3 runs (7 to 17 atoms): 19 to 272 s each on 4 vCPUs (AMD EPYC).", "search by a learned potential (OrbMol-v2) plus a model of solvation, 2 runs (7 to 8 atoms): 22 s each on 4 vCPUs (AMD EPYC).", "vibrations by B3LYP-D4 in C-PCM water, in PySCF, 2 runs (7 to 8 atoms): 32 to 50 s each on 4 vCPUs (AMD EPYC).", "def2-TZVPD single points in PySCF, in four functionals in SMD water, and in ωB97M-V also in C-PCM and a vacuum, 7 runs (38 atoms): 1,166 to 2,049 s each on 8 vCPUs (AMD EPYC, Intel Xeon).", "def2-TZVPD single points in PySCF, in four functionals in SMD water, and in ωB97M-V also in C-PCM and a vacuum, 5 runs (7 to 22 atoms): 44 to 457 s each on 4 vCPUs (AMD EPYC)."]}